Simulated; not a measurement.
{"formula": "LaFe2SiP", "space_group": "I4mm", "property": "band gap", "method": {"name": "HSE06, without phonons or spin–orbit coupling", "program": "dft", "known_error": "In our tests HSE06 closed several narrow gaps, of up to 0.3 eV, and an optical one of 0.75 eV. A zero can also be false where the real crystal has a lower symmetry."}, "notes": ["The run keeps the crystal's symmetry, so it could miss a gap that needs orbitals or charges to order.", "The remaining notes are on the crystal's structure and ground state.", "r²SCAN puts the magnetic metals Cr, Fe and Co too low in energy beside many of their compounds, so one that has been made can seem unstable, most of all where that element is among its competing phases.", "r²SCAN can give a metal moments that are too large, or that the real one lacks, and can choose the wrong order."], "caution": "The crystal's structure or ground state is in some doubt; see the notes after the results.", "values": {"band_gap_eV": 0.0}, "structure": {"cell": {"a": 4.011, "c": 10.325}, "sites": [["La", "2a", 0, 0, 0], ["Fe", "4b", 0, 0.5, 0.2433], ["Si", "2a", 0, 0, 0.3596], ["P", "2a", 0, 0, 0.6324]], "relaxed_in": "r²SCAN", "starting_structure": "a calculated one from the Open Quantum Materials Database"}, "ground_state": {"method": "r²SCAN", "program": "dft", "energy_above_hull_meV_per_atom": 182, "band_gap_eV": 0.0, "magnetic_order": "antiferromagnetic"}, "notes_on_the_results": {"notes": ["The remaining notes are on the crystal's structure and ground state.", "In its magnetic order, a distortion strains the crystal by up to 1.2%, which is averaged out in the structure that is given."]}, "run_times": {"this_property": ["HSE06 single point with band energies (10 atoms, 90 k-points, bands at 12 k-points, spin-polarised): 52 s on 16 vCPUs (AMD EPYC).", "HSE06 single point (10 atoms, 90 k-points, spin-polarised): 43 s on 16 vCPUs (AMD EPYC).", "Together these used 25 vCPU-minutes."]}}